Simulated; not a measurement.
{"formula": "CaO", "space_group": "Fm-3m", "property": "the band gap in LAK, TASK, mTASK or HLE17, semilocal stand-ins for a hybrid", "method": {"name": "a meta-GGA made for gaps, starting from the crystal as relaxed in r²SCAN", "program": "VASP 6.6.1", "settings": {"functional": "TASK"}, "run_in": "TASK", "in_general": "Each meta-GGA is self-consistent on the ground state's structure and magnetic order, without spin–orbit coupling. In our tests against measured gaps, mean errors for s–p semiconductors and wide-gap insulators were: TASK +0.1 and −0.5 eV, mTASK +0.4 and +0.5, LAK −0.2 and −2.4, HLE17 −0.3 and −1.7, and r²SCAN −0.6 and −2.5. All were low for oxides with empty d shells, and TASK averaged −0.7 in oxides and fluorides. VASP gives the levels, and our own scripts find the band edges. Any check in GPAW calls Libxc through a wrapper of our own for LAK and HLE17, and makes some of its PAW files afresh."}, "structure": {"cell": {"a": 4.795}, "sites": [["Ca", "4a", 0, 0, 0], ["O", "4b", 0.5, 0.5, 0.5]], "relaxed_in": "r²SCAN", "starting_structure": "a measured one from the Crystallography Open Database"}, "values": {"band_gap_in_TASK_in_eV": 5.26, "excess_of_the_least_direct_gap_over_the_band_gap_in_TASK_in_eV": 0.37}, "notes_on_the_results": {"notes": ["Band gap in TASK, by VASP, on the structure that r²SCAN gave: 5.26 eV, indirect, from Γ to X. The least direct gap is 5.62 eV, at X.", "Band gap in r²SCAN itself, by our DFT code in the ground state: 4.20 eV, indirect, from Γ to X."]}, "run_times": {"this_calculation": ["VASP, TASK ground state and band-edge search (2 atoms, 7×7×7 k-mesh): 19 s on 16 vCPUs (AMD EPYC)."]}}